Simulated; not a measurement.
{"formula": "Ba3Bi2O6", "space_group": "I4/mmm", "property": "band gap", "method": {"name": "HSE06, without phonons or spin–orbit coupling, but for the values that name the coupling", "program": "dft", "known_error": "In our tests on 150 semiconductors to which it gave 1 to 4 eV, HSE06 missed the measured gap by 0.3 eV on average, and was up to about 1 eV too narrow in ionic ones."}, "notes": ["HSE06's band edges were sought on its k-mesh, at points where the ground state's bands lie at or near their edges, and where its own levels pointed to a narrower gap. So a place that symmetry doesn't fix is usually taken from those bands, and is only rough.", "The change that spin–orbit coupling makes to the gap is from HSE06 made self-consistent with it.", "In our tests on 16 gaps under 4 eV, HSE06 with the coupling was 0.2 eV narrower than measured on average, and it can be 1 eV narrower in an ionic crystal.", "Coordinates of k are in the reciprocal axes of the conventional cell."], "caution": "The crystal's structure or ground state is in some doubt; see the notes after the results.", "values": {"band_gap_eV": 1.09, "gap_type": "indirect", "valence_top_at": "zone-boundary point k = (0.5, 0.5, 0)", "conduction_bottom_at": "near k = (0.35, 0.35, 0)", "least_direct_gap_eV": 1.67, "least_direct_gap_at": "near k = (0.45, 0.45, 0)", "band_gap_with_spin_orbit_eV": 1.02, "least_direct_gap_with_spin_orbit_eV": 1.3}, "structure": {"cell": {"a": 4.569, "c": 20.377}, "sites": [["Ba", "2a", 0, 0, 0], ["Ba", "4e", 0, 0, 0.1808], ["Bi", "4e", 0, 0, 0.4067], ["O", "4e", 0, 0, 0.3041], ["O", "8g", 0, 0.5, 0.0927]], "relaxed_in": "r²SCAN", "starting_structure": "a calculated one, made by putting other elements into a structure from the Materials Project or the Crystallography Open Database and relaxing it with the learned potential PET-OMat"}, "ground_state": {"method": "r²SCAN", "program": "dft", "energy_above_hull_meV_per_atom": 42, "band_gap_eV": 0.72, "band_gap_with_spin_orbit_eV": 0.68, "magnetic_order": "none"}, "notes_on_the_results": {"notes": ["At their nearest, the two edges' k-points lie 0.29 Å⁻¹ apart.", "The remaining notes are on the crystal's structure and ground state.", "The crystal lies 42 meV per atom above another structure of this formula, one built by analogy with a form of Ba₃Sb₂O₆, in space group P-1."]}, "run_times": {"this_property": ["HSE06 single point with band energies, 2 runs (11 atoms): 10 s (25 k-points, bands at 4 k-points) and 23 s (72 k-points, bands at 2 k-points) on 16 vCPUs (AMD EPYC).", "HSE06+SOC single point with band energies (11 atoms, 25 k-points, bands at 4 k-points): 77 s on 16 vCPUs (AMD EPYC).", "Together these used 29 vCPU-minutes."]}}